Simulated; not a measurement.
{"formula": "Cu3P2S8", "space_group": "P-3m1", "property": "electronic permittivity and Born charges", "method": {"name": "HSE06 perturbation theory, with the ions held, on the structure from r²SCAN+rVV10, in its magnetic order", "program": "dft", "known_error": "In our tests of HSE06 on 15 magnetic insulators, beside four in which it gave no value or didn't finish, the electronic permittivity was typically 6% from the measured one, and no crystal's mean error was much over 10%, except in two compounds of Eu, whose values were 20 and 51% too high."}, "notes": ["HSE06, or a U, can also open a gap in a crystal that is really a metal, and an insulator's response then doesn't apply to it.", "The indices and the reflectance, at normal incidence, hold well below the gap and above the vibrations, and the polarisability is by Clausius and Mossotti's relation. A single permittivity is a mean over directions, and the single index and the reflectance follow from the mean electronic permittivity. The principal indices are listed lowest first, and the birefringence is their spread.", "Tensors have x along a and y in the plane of a and b, and a Born tensor is that of the atom at its site's listed position, with a row for each direction of the field. An element's sites are numbered in the structure's order.", "The structure's stability wasn't tested in HSE06.", "The remaining notes are on the crystal's structure and ground state.", "r²SCAN+rVV10 can give a metal moments that are too large, or that the real one lacks, and can choose the wrong order."], "caution": "Some of these results are doubtful; see the notes after them.", "structure": {"cell": {"a": 7.296, "c": 5.901}, "sites": [["Cu", "3e", 0.5, 0, 0], ["P", "2d", "1/3", "2/3", 0.367], ["S", "2d", "1/3", "2/3", 0.7001], ["S", "6i", 0.1855, 0.8145, 0.2136]], "relaxed_in": "r²SCAN+rVV10", "starting_structure": "a calculated one from the Open Quantum Materials Database"}, "values": {"electronic_permittivity": 6.18, "refractive_index": 2.49, "principal_refractive_indices": [2.397, 2.397, 2.653], "birefringence": 0.255, "reflectance_below_the_gap": 0.182, "electronic_polarisability_Å3_per_formula_unit": 41.1, "electronic_permittivity_tensor": [[5.75, 0, 0], [0, 5.75, 0], [0, 0, 7.04]], "born_charges_e": [{"site": "Cu", "mean": 1.51, "tensor": [[0.76, 0, 0], [0, 2.06, -0.49], [0, 0.45, 1.7]]}, {"site": "P", "mean": 2.91, "tensor": [[1.67, 0, 0], [0, 1.67, 0], [0, 0, 5.4]]}, {"site": "S1", "mean": -1.86, "tensor": [[-0.85, 0, 0], [0, -0.85, 0], [0, 0, -3.87]]}, {"site": "S2", "mean": -1.1, "tensor": [[-0.8, -0.3, -0.37], [-0.3, -1.15, 0.21], [0.03, -0.02, -1.36]]}]}, "ground_state": {"method": "r²SCAN+rVV10", "program": "dft", "energy_above_hull_meV_per_atom": 64, "magnetic_order": "ferromagnetic", "kind_of_order_is_decided_in_this_method": false}, "notes_on_the_results": {"notes": ["The crystal has no gap in r²SCAN+rVV10, and a separate run found one of 1.20 eV in HSE06.", "Where the gap without exact exchange is narrow or closed, as it is here, HSE06's electronic permittivity can be far off.", "The remaining notes are on the crystal's structure and ground state.", "The crystal's relaxation moved far from the starting structure.", "The crystal's strongest bonds, judged by their lengths, formed layers before its relaxation, and now form a three-dimensional network.", "The magnetic order is undecided, since the lowest states are too close to rank with confidence.", "The gap depends on the order: in r²SCAN+rVV10 and on the same k-points, another state, with opposed spins and no net moment, has a gap of 0.27 eV.", "The ground state's bands, in r²SCAN+rVV10, touch or overlap only slightly, and that functional can close a real gap."]}, "run_times": {"this_property": ["HSE06 single point (13 atoms, 36 k-points, spin-polarised): 42 s on 16 vCPUs (Intel Xeon).", "HSE06 DFPT permittivity and Born charges with their ground state (13 atoms, 36 k-points, further k-points of its own for the field's response, spin-polarised): 8.8 min on 32 vCPUs (Intel Xeon).", "Together these used 4.9 vCPU-hours."]}}